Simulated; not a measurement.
{"formula": "SrZn2Sn2", "space_group": "P2_1/m", "property": "shifts of the vibrations at Γ with pressure", "method": {"name": "harmonic modes at Γ, from force constants by perturbation theory in r²SCAN, in cells with 2% less and more volume, with the shape and atoms relaxed", "program": "The DFT code, with our own scripts for the modes and their slopes", "known_error": "In our only test on a metal, Sb, the slope was nearly twice the measured one, while in 14 insulators without moments, half of 62 measured slopes, all under 10 cm⁻¹ per GPa, were met within 0.4."}, "notes": ["A Grüneisen parameter is −d ln ν/d ln V, and a slope is that times the frequency over the bulk modulus, both at zero pressure and 0 K.", "Under 50 cm⁻¹ neither a Grüneisen parameter nor a slope counts as a value, since a small error in the forces can change them much.", "In our tests, two codes' Grüneisen parameters differed by up to 0.15 for lines above 170 cm⁻¹, and mostly by up to 0.4 for those from 90 to 150, and none under 90 was compared. For a line near 90 cm⁻¹ that pressure softens fast, they were −5.9 and −4.4.", "In our tests on 20 non-magnetic metals in r²SCAN, 1.5 times the k-points along each axis changed the highest line's Grüneisen parameter by 3% or less in 18, and by 10 and 14% in the other two.", "The cell's angles change too, so the axes' changes needn't add up to the volume's.", "The k-points can move a metal's low modes far: in our tests a denser mesh raised one by half in one metal, and made a large imaginary one real in another.", "Wavevectors q are in the reciprocal axes of the conventional cell.", "The values leave out spin–orbit coupling."], "caution": "Some of these results are doubtful; see the notes after them.", "structure": {"cell": {"a": 4.684, "b": 4.593, "c": 11.295, "beta": 90.91}, "sites": [["Sr", "2e", 0.2346, 0.25, 0.2456], ["Zn", "2e", 0.2486, 0.25, 0.6377], ["Zn", "2e", 0.7874, 0.25, 0.9987], ["Sn", "2e", 0.2871, 0.25, 0.8697], ["Sn", "2e", 0.7458, 0.25, 0.5017]], "relaxed_in": "r²SCAN", "starting_structure": "a calculated one from the Materials Project"}, "values": {"highest_mode_slope_cm-1_per_GPa": 6.7, "highest_mode_gruneisen_parameter": 1.76, "least_gruneisen_parameter_of_modes_from_50_cm-1": 1.4, "modes": [{"frequency_cm-1": 14, "symmetry": "Bg", "allowed_in": "Raman", "gruneisen_parameter": null, "slope_cm-1_per_GPa": null, "kinetic_energy_and_motion": "Sn 64%, Zn 28%"}, {"frequency_cm-1": 43, "symmetry": "Ag", "allowed_in": "Raman", "gruneisen_parameter": null, "slope_cm-1_per_GPa": null, "kinetic_energy_and_motion": "Sn 53%, Zn 28%, Sr 19%"}, {"frequency_cm-1": 46, "symmetry": "Bg", "allowed_in": "Raman", "gruneisen_parameter": null, "slope_cm-1_per_GPa": null, "kinetic_energy_and_motion": "Zn 53%, Sn 42%"}, {"frequency_cm-1": 50, "symmetry": "Bu", "allowed_in": "infrared", "gruneisen_parameter": null, "slope_cm-1_per_GPa": null, "kinetic_energy_and_motion": "Sn 63%, Zn 35%"}, {"frequency_cm-1": 51, "symmetry": "Au", "allowed_in": "infrared", "gruneisen_parameter": 1.4, "slope_cm-1_per_GPa": 1.4, "kinetic_energy_and_motion": "Sn 63%, Zn 36%"}, {"frequency_cm-1": 59, "symmetry": "Ag", "allowed_in": "Raman", "gruneisen_parameter": 2.0, "slope_cm-1_per_GPa": 2.3, "kinetic_energy_and_motion": "Zn 58%, Sn 37%"}, {"frequency_cm-1": 86, "symmetry": "Ag", "allowed_in": "Raman", "gruneisen_parameter": 2.3, "slope_cm-1_per_GPa": 3.7, "kinetic_energy_and_motion": "Sr 88%"}, {"frequency_cm-1": 87, "symmetry": "Bu", "allowed_in": "infrared", "gruneisen_parameter": 2.4, "slope_cm-1_per_GPa": 3.9, "kinetic_energy_and_motion": "Sr 74%, Sn 17%"}, {"frequency_cm-1": 88, "symmetry": "Bg", "allowed_in": "Raman", "gruneisen_parameter": 2.3, "slope_cm-1_per_GPa": 3.8, "kinetic_energy_and_motion": "Sr 81%"}, {"frequency_cm-1": 90, "symmetry": "Ag", "allowed_in": "Raman", "gruneisen_parameter": 2.2, "slope_cm-1_per_GPa": 3.8, "kinetic_energy_and_motion": "Sr 79%"}, {"frequency_cm-1": 94, "symmetry": "Bu", "allowed_in": "infrared", "gruneisen_parameter": 2.2, "slope_cm-1_per_GPa": 3.9, "kinetic_energy_and_motion": "Sr 74%"}, {"frequency_cm-1": 96, "symmetry": "Au", "allowed_in": "infrared", "gruneisen_parameter": 2.3, "slope_cm-1_per_GPa": 4.1, "kinetic_energy_and_motion": "Sr 76%"}, {"frequency_cm-1": 104, "symmetry": "Bu", "allowed_in": "infrared", "gruneisen_parameter": 1.6, "slope_cm-1_per_GPa": 3.2, "kinetic_energy_and_motion": "Sn 69%, Zn 28%"}, {"frequency_cm-1": 105, "symmetry": "Ag", "allowed_in": "Raman", "gruneisen_parameter": 1.6, "slope_cm-1_per_GPa": 3.3, "kinetic_energy_and_motion": "Sn 98%"}, {"frequency_cm-1": 117, "symmetry": "Ag", "allowed_in": "Raman", "gruneisen_parameter": 1.7, "slope_cm-1_per_GPa": 3.8, "kinetic_energy_and_motion": "Zn 91%"}, {"frequency_cm-1": 120, "symmetry": "Ag", "allowed_in": "Raman", "gruneisen_parameter": 1.6, "slope_cm-1_per_GPa": 3.8, "kinetic_energy_and_motion": "Sn 59%, Zn 39%"}, {"frequency_cm-1": 125, "symmetry": "Bu", "allowed_in": "infrared", "gruneisen_parameter": 1.7, "slope_cm-1_per_GPa": 4.1, "kinetic_energy_and_motion": "Zn 71%, Sn 26%"}, {"frequency_cm-1": 129, "symmetry": "Au", "allowed_in": "infrared", "gruneisen_parameter": 1.9, "slope_cm-1_per_GPa": 4.6, "kinetic_energy_and_motion": "Zn 70%, Sn 28%"}, {"frequency_cm-1": 141, "symmetry": "Au", "allowed_in": "infrared", "gruneisen_parameter": 1.7, "slope_cm-1_per_GPa": 4.5, "kinetic_energy_and_motion": "Zn 52%, Sn 46%"}, {"frequency_cm-1": 147, "symmetry": "Ag", "allowed_in": "Raman", "gruneisen_parameter": 2.1, "slope_cm-1_per_GPa": 6.0, "kinetic_energy_and_motion": "Sn 55%, Zn 43%"}, {"frequency_cm-1": 149, "symmetry": "Bu", "allowed_in": "infrared", "gruneisen_parameter": 2.0, "slope_cm-1_per_GPa": 5.7, "kinetic_energy_and_motion": "Zn 53%, Sn 44%"}, {"frequency_cm-1": 149, "symmetry": "Bg", "allowed_in": "Raman", "gruneisen_parameter": 2.1, "slope_cm-1_per_GPa": 5.9, "kinetic_energy_and_motion": "Sn 50%, Zn 48%"}, {"frequency_cm-1": 159, "symmetry": "Bg", "allowed_in": "Raman", "gruneisen_parameter": 2.0, "slope_cm-1_per_GPa": 6.1, "kinetic_energy_and_motion": "Zn 60%, Sn 35%"}, {"frequency_cm-1": 162, "symmetry": "Bu", "allowed_in": "infrared", "gruneisen_parameter": 1.5, "slope_cm-1_per_GPa": 4.7, "kinetic_energy_and_motion": "Zn 65%, Sn 32%"}, {"frequency_cm-1": 164, "symmetry": "Ag", "allowed_in": "Raman", "gruneisen_parameter": 2.1, "slope_cm-1_per_GPa": 6.5, "kinetic_energy_and_motion": "Zn 57%, Sn 39%"}, {"frequency_cm-1": 200, "symmetry": "Bu", "allowed_in": "infrared", "gruneisen_parameter": 1.8, "slope_cm-1_per_GPa": 6.8, "kinetic_energy_and_motion": "Zn 68%, Sn 32%"}, {"frequency_cm-1": 201, "symmetry": "Ag", "allowed_in": "Raman", "gruneisen_parameter": 1.76, "slope_cm-1_per_GPa": 6.7, "kinetic_energy_and_motion": "Zn 68%, Sn 32%"}], "bulk_modulus_GPa": 53, "percent_change_of_axes_for_1_percent_of_volume": {"a": 0.3, "b": 0.4, "c": 0.3}}, "ground_state": {"method": "r²SCAN", "program": "dft", "energy_above_hull_meV_per_atom": 0, "magnetic_order": "none"}, "notes_on_the_results": {"notes": ["If it's really a metal, free electrons largely hide the infrared lines.", "The lowest frequency is too near zero to tell whether the crystal would distort, since for such a vibration a real one under 20 cm⁻¹ can't be told from an imaginary one.", "Its harmonic spectrum, by frozen waves, has a mode of 15i cm⁻¹ at q = (0, 0, 1/2), so the crystal may distort at 0 K, and all of this is for the undistorted structure."]}, "run_times": {"this_property": ["r²SCAN relaxation in a fixed cell, 9 runs (10 atoms, 384 k-points): from 10 s (1 step) to 64 s (4 steps) on 16 vCPUs, summing to 3.7 min.", "r²SCAN DFPT Γ-point phonons with their ground state, 3 runs (10 atoms, 384 k-points): 16 to 46 min each on 16 vCPUs, summing to 1.8 h.", "Together these used 30 vCPU-hours."]}}